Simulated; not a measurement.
{"material": "amorphous TeO₂", "defect": "interstitial C", "method": "These results are calculated by density functional theory, in the hybrid HSE06 unless a key names another functional. The film is modelled by 6 periodic cells, with no surface, which were chosen from 8 for a low energy and a wide gap. First the learned potential PET-MAD-S 1.6 quenched them from the melt at about 50 K/ps, with springs to keep hot anions from pairing. r²SCAN then aged each by keeping whichever of over 100 local disturbances lowered it, and r²SCAN+rVV10 relaxed it to zero stress. Plain r²SCAN then relaxed its atoms once more. Each site is a random hollow of a cell. The film only relaxes about the defect, and isn't melted or annealed with it, so an impurity that was there during growth may be bonded otherwise. The search can move the defect by a bond or more, and to another place at each charge. Our plane-wave PAW DFT code relaxed each charge at fixed volume and spin, first in r²SCAN (500 eV) from distorted starts and from the neighbouring charges' structures, and then in HSE06 (450 eV) from the best of those, at Γ. Spin–orbit coupling and zero-point motion are left out. Charged cells have Kumagai and Oba's correction, and vertical levels that of Gake et al., both in our own code, with the film's dielectric constants from perturbation theory in r²SCAN, at Γ in one to three of its cells.", "known_error": "In our tests, mostly on vacancies, H and main-group guests in oxides and nitrides, a site's thermodynamic level in HSE06 moved by 0.05 eV in VASP at the same structures (root mean square), by 0.2 in a cell four times as large, and by 0.2 with 60% more starts, which moved a mean of six sites by 0.1. Most hardly moved, and a few by 1 eV or more. Those starts moved HSE06's vertical levels by 0.4 eV, and formation energies in both HSE06 and r²SCAN by 0.2, apart from two sites in Si₃N₄. Where we compared them, HSE06's gaps of such cells lay from about 1.5 eV under measured ones (SiO₂ and AlN) to about 1 over (Nb₂O₅), so whether a level near an edge is in a real film's gap isn't settled.", "check_against_measurements": "In HSE06, eleven vertical levels in amorphous oxides were 0.9 eV from measured absorption, photoemission and detrapping energies (root mean square), which misses our bar of 0.6, though an absorption also has the attraction that these leave out. The error in a change was 1.2 eV, against 2.1 for predicting none. HSE06's thermodynamic levels in two silicate glasses failed against redox potentials in melts: under 80% of pairs were in order, and changes were worse than predicting none. A melt compensates each charge and these cells don't, and the errors follow the defect's charge, by about 1 eV for each unit.", "definitions": "A level is the Fermi level at which two relaxed charges are equal in energy, whatever barrier lies between them. A vertical level keeps the atoms of its first charge, and has no attraction between electron and hole. Each method's edges are its own highest filled and lowest empty levels of the same cell with nothing added. They can be tail states, and they and the film's own traps can lie on the miscoordinated atoms that a fast quench leaves. U is the level at which a charge gains an electron less that at which it loses one. It is given only at sites where every carrier is on or beside the defect, and the spin on the C changes in both steps with no bond between anions made or broken, so its mean needn't be the difference of the mean levels. A carrier counts as spread if under about half of it lies in a sphere of 15 atoms' volume. So small a cell can't hold a shallow, hydrogen-like state. A state with no unpaired electron is spin-restricted. Each method has its own state of each charge, which is the lowest that it found, except that one with a spread carrier has to be 0.7 eV lower to count, and one with a carrier trapped elsewhere 0.5 eV. Charges that weren't tried can be lower, as the film itself can trap further carriers. A bond is any contact within 0.45 Å of the covalent radii's sum that no third atom bridges at over 80°. Formation energies have the Fermi level at the method's own valence edge, and exchange atoms with graphite. They leave out what the glass itself gained, where undoing the defect shows a gain. If the C held all the change, its formal valence would be the charge. An atom's spin or share is that in its Voronoi cell.", "charges_tried": ["+4", "+3", "+2", "+1", "0", "−1", "−2", "−3", "−4"], "site": "6 of 6", "place_angstrom": [9.55, 6.73, 11.74], "the_host_cells_atoms_by_number_of_bonds_in_r2scan": {"O": {"1": 6, "2": 59, "3": 3}, "Te": {"3": 7, "4": 23, "5": 4}}, "structure_before_relaxing_made_from_the_r2scan_host": {"lattice_angstrom": [[11.893, 0.335, 0.009], [0.335, 11.0, 0.235], [0.012, 0.231, 12.333]], "positions_angstrom": {"O1": [7.55, 8.55, 1.08], "O2": [6.77, 0.76, 7.57], "O3": [0.49, 6.57, 5.17], "O4": [11.77, 10.83, 11.58], "O5": [7.14, 11.31, 1.65], "O6": [11.79, 1.25, 8.59], "O7": [9.92, 4.62, 5.18], "O8": [5.36, 3.52, 10.26], "O9": [9.12, 1.61, 8.93], "O10": [6.45, 7.18, 3.12], "O11": [2.31, 1.28, 10.06], "O12": [8.0, 2.45, 2.32], "O13": [5.99, 5.73, 5.47], "O14": [1.18, 7.8, 7.3], "O15": [2.62, 2.95, 5.1], "O16": [5.87, 5.89, 0.74], "O17": [2.37, 4.57, 7.22], "O18": [4.67, 8.47, 11.64], "O19": [0.33, 5.23, 8.66], "O20": [9.49, 1.94, 4.45], "O21": [5.15, 10.5, 9.87], "O22": [4.75, 3.03, 7.01], "O23": [12.02, 5.08, 3.08], "O24": [9.6, 10.71, 3.03], "O25": [7.17, 8.66, 9.95], "O26": [8.67, 8.79, 7.75], "O27": [10.53, 3.58, 7.85], "O28": [7.69, 4.19, 4.2], "O29": [2.49, 6.7, 11.8], "O30": [4.27, 6.38, 3.49], "O31": [3.87, 4.59, 1.78], "O32": [3.88, 9.08, 4.12], "O33": [2.95, 2.08, 1.41], "O34": [7.34, 9.42, 3.81], "O35": [8.97, 10.5, 5.77], "O36": [11.97, 7.04, 1.03], "O37": [1.68, 7.37, 3.15], "O38": [3.4, 7.02, 5.8], "O39": [10.39, 8.61, 10.47], "O40": [5.71, 2.93, 1.18], "O41": [11.02, 10.19, 7.47], "O42": [11.5, 9.58, 4.54], "O43": [5.98, 11.1, 5.32], "O44": [7.02, 6.63, 7.92], "O45": [2.05, 9.34, 12.25], "O46": [8.48, 6.97, 4.86], "O47": [4.93, 9.66, 1.68], "O48": [6.75, 1.27, 10.22], "O49": [10.68, 5.1, 12.23], "O50": [0.17, 1.71, 5.9], "O51": [1.97, 10.31, 7.0], "O52": [6.76, 5.85, 10.38], "O53": [2.38, 4.11, 10.01], "O54": [2.14, 0.41, 4.41], "O55": [8.4, 6.03, 1.86], "O56": [5.5, 9.28, 7.5], "O57": [9.94, 6.26, 7.27], "O58": [1.45, 4.14, 0.64], "O59": [4.45, 5.66, 8.64], "O60": [4.56, 1.49, 11.74], "O61": [11.83, 10.4, 1.81], "O62": [11.96, 3.03, 10.88], "O63": [12.06, 2.37, 2.12], "O64": [8.02, 4.12, -0.04], "O65": [9.77, 2.14, 0.13], "O66": [2.4, 10.34, 2.27], "O67": [8.94, 10.88, 11.44], "O68": [3.01, 8.86, 9.11], "Te69": [5.48, 11.16, 7.09], "Te70": [7.69, 6.2, 12.4], "Te71": [3.32, 7.79, 0.53], "Te72": [5.19, 7.44, 4.88], "Te73": [11.39, 11.17, 3.56], "Te74": [8.03, 11.14, 4.19], "Te75": [7.47, 2.13, 0.58], "Te76": [11.85, 6.94, 3.16], "Te77": [4.01, 3.16, 0.29], "Te78": [0.59, 5.75, 12.0], "Te79": [1.16, 2.48, 9.3], "Te80": [8.04, 5.36, 5.77], "Te81": [1.28, 10.76, 0.58], "Te82": [9.39, 3.54, 3.5], "Te83": [11.35, 5.13, 6.92], "Te84": [6.1, 4.81, 8.95], "Te85": [4.83, 1.62, 9.88], "Te86": [1.46, 3.27, 2.43], "Te87": [3.81, 4.18, 5.95], "Te88": [10.31, 9.65, 11.97], "Te89": [1.27, 9.33, 8.45], "Te90": [10.04, 9.01, 6.4], "Te91": [10.11, 3.62, 11.16], "Te92": [8.23, 7.83, 2.92], "Te93": [1.81, 8.01, 5.26], "Te94": [4.98, 8.68, 9.41], "Te95": [2.32, 5.6, 8.85], "Te96": [10.45, 1.68, 7.33], "Te97": [3.95, 10.72, 3.24], "Te98": [8.3, 7.42, 9.07], "Te99": [8.28, 11.15, 9.47], "Te100": [6.38, 9.96, 0.51], "Te101": [1.98, 1.24, 6.09], "Te102": [5.51, 5.2, 2.56], "C103": [9.55, 6.73, 11.74]}}, "gap_in_hse06_ev": 3.91, "gap_in_r2scan_ev": 3.09, "levels": [{"charges": "+4/+3", "above_valence_edge_in_hse06_ev": 2.55, "below_conduction_edge_in_hse06_ev": 1.36, "above_valence_edge_in_r2scan_ev": 1.99, "notes_on_hse06": ["Here the spin changes on the atoms beside the C, and hardly on the C itself."]}, {"charges": "+3/+2", "above_valence_edge_in_hse06_ev": 1.17, "below_conduction_edge_in_hse06_ev": 2.74, "above_valence_edge_in_r2scan_ev": 0.93, "notes_on_hse06": ["Here the spin changes on the atoms beside the C, and hardly on the C itself."]}, {"charges": "+2/+1", "above_valence_edge_in_hse06_ev": 3.02, "below_conduction_edge_in_hse06_ev": 0.89, "above_valence_edge_in_r2scan_ev": 2.19, "notes_on_hse06": ["Here a carrier lies mainly on the film's atoms beyond the defect's first neighbours at charge +1, in a trap that the film has anyway or that the defect made."]}, {"charges": "+1/0", "above_valence_edge_in_hse06_ev": 2.28, "below_conduction_edge_in_hse06_ev": 1.63, "above_valence_edge_in_r2scan_ev": 1.64, "notes_on_hse06": ["Here neither charge is the lowest anywhere in the gap.", "Here a carrier lies mainly on the film's atoms beyond the defect's first neighbours at charge +1, in a trap that the film has anyway or that the defect made."]}, {"charges": "0/−1", "above_valence_edge_in_hse06_ev": 2.95, "below_conduction_edge_in_hse06_ev": 0.96, "above_valence_edge_in_r2scan_ev": 2.46, "notes_on_hse06": ["Here neither charge is the lowest anywhere in the gap.", "Here a carrier lies mainly on the film's atoms beyond the defect's first neighbours at charge −1, in a trap that the film has anyway or that the defect made."]}, {"charges": "−1/−2", "above_valence_edge_in_hse06_ev": 1.88, "below_conduction_edge_in_hse06_ev": 2.03, "above_valence_edge_in_r2scan_ev": 1.4, "notes_on_hse06": ["Here a carrier lies mainly on the film's atoms beyond the defect's first neighbours at charge −1 and −2, in a trap that the film has anyway or that the defect made."]}, {"charges": "−2/−3", "above_valence_edge_in_hse06_ev": 3.01, "below_conduction_edge_in_hse06_ev": 0.9, "above_valence_edge_in_r2scan_ev": 2.42, "notes_on_hse06": ["Here a carrier lies mainly on the film's atoms beyond the defect's first neighbours at charge −2 and −3, in a trap that the film has anyway or that the defect made."]}, {"charges": "−3/−4", "above_valence_edge_in_hse06_ev": 2.47, "below_conduction_edge_in_hse06_ev": 1.44, "above_valence_edge_in_r2scan_ev": 2.3, "notes_on_hse06": ["Here a carrier lies mainly on the film's atoms beyond the defect's first neighbours at charge −3 and −4, in a trap that the film has anyway or that the defect made."]}, {"charges": "+4/+2", "above_valence_edge_in_hse06_ev": 1.86, "below_conduction_edge_in_hse06_ev": 2.05, "above_valence_edge_in_r2scan_ev": 1.46}, {"charges": "+2/0", "above_valence_edge_in_hse06_ev": 2.65, "below_conduction_edge_in_hse06_ev": 1.26, "above_valence_edge_in_r2scan_ev": 1.92}, {"charges": "0/−2", "above_valence_edge_in_hse06_ev": 2.41, "below_conduction_edge_in_hse06_ev": 1.5, "above_valence_edge_in_r2scan_ev": 1.93, "notes_on_hse06": ["Here a carrier lies mainly on the film's atoms beyond the defect's first neighbours at charge −2, in a trap that the film has anyway or that the defect made."]}, {"charges": "−2/−4", "above_valence_edge_in_hse06_ev": 2.74, "below_conduction_edge_in_hse06_ev": 1.17, "above_valence_edge_in_r2scan_ev": 2.36, "notes_on_hse06": ["Here a carrier lies mainly on the film's atoms beyond the defect's first neighbours at charge −2 and −4, in a trap that the film has anyway or that the defect made."]}, {"charges": "+2/−2", "above_valence_edge_in_hse06_ev": 2.53, "below_conduction_edge_in_hse06_ev": 1.38, "above_valence_edge_in_r2scan_ev": 1.92, "notes_on_hse06": ["Here a carrier lies mainly on the film's atoms beyond the defect's first neighbours at charge −2, in a trap that the film has anyway or that the defect made."]}], "vertical_levels": [{"from_charge": "+3", "to_charge": "+4", "above_valence_edge_in_hse06_ev": -0.42, "below_conduction_edge_in_hse06_ev": 4.33, "notes_on_hse06": ["Here it lies within the valence band."]}, {"from_charge": "+3", "to_charge": "+2", "above_valence_edge_in_hse06_ev": 2.37, "below_conduction_edge_in_hse06_ev": 1.54}, {"from_charge": "+2", "to_charge": "+3", "above_valence_edge_in_hse06_ev": 0.3, "below_conduction_edge_in_hse06_ev": 3.61}, {"from_charge": "0", "to_charge": "+1", "above_valence_edge_in_hse06_ev": 0.27, "below_conduction_edge_in_hse06_ev": 3.64}], "states_in_hse06": [{"charge": "+4", "unpaired_electrons": 0, "lowest_of_the_charges_tried_at_fermi_levels": "below 1.86 eV", "formation_energy_in_r2scan_ev": -6.19, "correction_included_in_hse06_ev": 0.68, "bonds_of_the_added_C": "O at 1.24, O at 1.29, O at 1.31 Å", "other_minima": [{"uncorrected_energy_over_this_in_hse06_ev": 0.3, "unpaired_electrons": 0}], "unpaired_electrons_tried_in_either_method": [0], "starts": {"HSE06": 2, "r²SCAN": 16}, "largest_force_ev_per_angstrom": 0.042, "relaxed_positions_of_atoms_that_moved_over_0.15_angstrom": {"O1": [7.43, 8.77, 1.39], "O2": [6.9, 0.69, 7.61], "O3": [0.03, 6.51, 5.02], "O4": [11.85, 10.4, 11.58], "O5": [7.21, 11.44, 1.2], "O6": [12.2, 1.14, 8.36], "O7": [9.71, 4.27, 5.37], "O8": [5.06, 2.93, 10.41], "O9": [9.69, 1.61, 9.14], "O10": [6.66, 8.73, 4.01], "O11": [2.5, 1.33, 10.18], "O12": [8.05, 2.57, 2.01], "O13": [6.21, 6.16, 4.56], "O14": [0.86, 7.78, 7.02], "O15": [3.03, 3.19, 5.43], "O16": [6.49, 5.88, 1.62], "O17": [2.24, 4.74, 7.48], "O18": [4.75, 7.7, 12.22], "O19": [0.11, 5.34, 8.76], "O20": [8.3, 2.05, 4.69], "O21": [4.52, 9.95, 9.94], "O22": [4.68, 3.38, 7.8], "O23": [11.43, 4.98, 2.92], "O24": [10.32, 11.77, 3.51], "O25": [7.24, 8.99, 9.29], "O26": [9.39, 8.72, 7.84], "O27": [10.91, 3.47, 7.92], "O28": [7.86, 4.58, 3.75], "O29": [2.19, 6.64, 11.74], "O30": [4.47, 6.99, 3.13], "O31": [3.85, 5.08, 1.5], "O32": [4.05, 9.46, 4.2], "O33": [2.88, 2.43, 1.69], "O34": [9.24, 9.23, 3.49], "O35": [9.17, 10.59, 5.78], "O37": [1.4, 7.0, 3.08], "O38": [2.88, 6.1, 5.32], "O39": [11.12, 7.77, 10.99], "O40": [5.47, 2.93, 1.24], "O41": [11.35, 10.32, 7.21], "O42": [11.75, 9.62, 4.53], "O43": [6.51, 11.28, 5.11], "O44": [7.06, 6.9, 7.5], "O45": [2.39, 9.29, 12.28], "O46": [8.8, 6.95, 4.96], "O48": [6.69, 0.51, 10.27], "O49": [9.08, 6.87, 12.91], "O51": [2.12, 10.29, 6.63], "O52": [5.52, 5.18, 11.38], "O53": [2.13, 4.15, 10.2], "O54": [2.48, 0.87, 4.34], "O55": [10.28, 4.87, -0.05], "O56": [5.36, 9.66, 7.15], "O57": [9.57, 5.89, 7.47], "O58": [1.19, 4.19, 0.76], "O59": [4.16, 5.66, 9.09], "O60": [4.56, 0.77, 11.75], "O62": [11.87, 2.7, 10.7], "O64": [8.09, 4.91, -0.38], "O65": [9.28, 1.77, -0.5], "O66": [2.44, 10.55, 2.28], "O67": [9.08, 9.75, 11.05], "O68": [3.13, 8.33, 8.17], "Te69": [5.77, 11.52, 6.77], "Te70": [6.47, 6.6, 12.09], "Te71": [3.04, 7.42, 0.74], "Te72": [5.14, 7.9, 4.74], "Te73": [12.14, 11.27, 3.54], "Te74": [8.49, 11.24, 4.1], "Te75": [7.22, 2.25, 0.42], "Te76": [11.46, 6.84, 3.02], "Te77": [3.84, 3.46, 0.43], "Te78": [0.28, 5.79, 11.91], "Te79": [1.32, 2.47, 9.32], "Te80": [8.04, 5.4, 5.6], "Te81": [1.34, 10.58, 0.43], "Te82": [9.26, 3.3, 3.63], "Te83": [11.26, 5.16, 7.08], "Te84": [5.52, 4.35, 9.27], "Te85": [4.62, 0.98, 9.91], "Te86": [1.19, 3.35, 2.47], "Te87": [3.79, 4.58, 6.36], "Te88": [10.5, 9.13, 12.12], "Te89": [1.32, 9.31, 8.03], "Te90": [10.39, 9.12, 6.03], "Te91": [9.95, 2.98, 10.44], "Te92": [8.09, 7.89, 2.99], "Te93": [1.65, 7.52, 5.02], "Te94": [4.92, 8.61, 8.72], "Te95": [2.09, 5.72, 9.13], "Te96": [10.7, 1.6, 7.31], "Te97": [4.09, 10.98, 3.06], "Te98": [8.42, 7.33, 8.63], "Te99": [8.29, 10.61, 9.42], "Te100": [6.25, 9.98, 0.38], "Te102": [5.29, 5.23, 2.96], "C103": [9.18, 5.74, 12.4]}}, {"charge": "+3", "unpaired_electrons": 1, "carriers": "on or beside the defect", "formation_energy_in_r2scan_ev": -4.2, "correction_included_in_hse06_ev": 0.48, "bonds_of_the_added_C": "O at 1.25, O at 1.26, O at 1.34 Å", "atoms_with_most_spin": [{"atom": "Te70", "spin": 0.64, "from_the_added_atom_angstrom": 2.8, "bonds": "O at 2.10, O at 2.11, O at 2.11, O at 2.32 Å"}], "other_minima": [{"uncorrected_energy_over_this_in_hse06_ev": 0.08, "unpaired_electrons": 1}], "unpaired_electrons_tried_in_either_method": [1], "starts": {"HSE06": 2, "r²SCAN": 29}, "largest_force_ev_per_angstrom": 0.043, "relaxed_positions_of_atoms_that_moved_over_0.15_angstrom": {"O1": [7.39, 8.72, 1.36], "O2": [6.68, 0.65, 7.72], "O3": [-0.08, 6.56, 5.2], "O4": [11.83, 10.58, 11.63], "O5": [7.26, 11.38, 1.35], "O6": [12.06, 1.12, 8.31], "O7": [9.78, 4.18, 5.4], "O8": [5.41, 3.48, 10.11], "O9": [9.64, 1.71, 9.22], "O10": [6.61, 8.59, 3.95], "O11": [2.69, 1.73, 10.43], "O12": [8.11, 2.51, 2.04], "O13": [6.27, 6.07, 4.68], "O14": [0.57, 8.03, 7.12], "O15": [2.79, 2.98, 5.23], "O16": [6.44, 6.0, 1.83], "O17": [2.61, 4.01, 7.63], "O18": [4.65, 7.82, 12.07], "O19": [0.33, 5.49, 8.29], "O20": [8.24, 2.01, 4.72], "O21": [4.55, 10.38, 10.11], "O22": [5.14, 2.94, 6.93], "O23": [11.53, 4.97, 3.0], "O24": [10.24, 11.63, 3.67], "O25": [7.27, 9.0, 9.34], "O26": [9.42, 8.76, 7.93], "O27": [10.94, 3.57, 7.97], "O28": [7.96, 4.56, 3.78], "O29": [2.21, 6.7, 11.74], "O30": [4.3, 6.74, 3.44], "O31": [3.92, 4.97, 1.54], "O32": [4.03, 9.27, 4.25], "O33": [2.95, 2.3, 1.63], "O34": [9.16, 9.22, 3.49], "O37": [1.5, 6.87, 3.34], "O38": [2.39, 6.19, 6.44], "O39": [11.31, 7.92, 10.98], "O40": [5.62, 3.03, 1.31], "O41": [11.13, 10.47, 7.18], "O42": [11.86, 9.5, 4.53], "O43": [6.32, 11.25, 5.22], "O44": [7.23, 6.96, 7.38], "O45": [2.29, 9.34, 12.34], "O46": [8.83, 6.95, 4.87], "O47": [4.84, 9.84, 1.69], "O48": [6.77, 0.6, 10.34], "O49": [9.0, 6.84, 12.68], "O51": [1.93, 10.31, 6.79], "O52": [6.55, 6.03, 9.99], "O53": [1.97, 4.42, 10.11], "O54": [2.34, 0.58, 4.47], "O55": [10.21, 4.76, 0.05], "O56": [5.15, 9.63, 7.37], "O57": [9.75, 5.95, 7.19], "O58": [1.28, 4.2, 0.72], "O59": [4.66, 5.45, 8.05], "O60": [4.84, 1.39, 11.83], "O62": [11.87, 2.78, 10.86], "O64": [8.0, 4.72, -0.22], "O65": [9.33, 1.76, -0.4], "O66": [2.37, 10.44, 2.41], "O67": [9.17, 9.81, 10.96], "O68": [2.82, 8.65, 8.7], "Te69": [5.54, 11.54, 6.85], "Te70": [6.47, 6.38, 12.07], "Te71": [3.08, 7.52, 0.73], "Te72": [5.17, 7.75, 4.86], "Te73": [12.09, 11.17, 3.63], "Te74": [8.37, 11.17, 4.19], "Te75": [7.27, 2.16, 0.45], "Te76": [11.58, 6.84, 3.08], "Te77": [3.94, 3.32, 0.44], "Te78": [0.45, 5.87, 11.91], "Te79": [1.39, 2.7, 9.52], "Te80": [8.14, 5.4, 5.65], "Te82": [9.25, 3.19, 3.61], "Te83": [11.31, 5.03, 6.72], "Te84": [6.13, 4.59, 8.78], "Te85": [4.78, 1.34, 9.98], "Te86": [1.22, 3.36, 2.43], "Te87": [3.92, 4.15, 6.19], "Te88": [10.55, 9.21, 12.08], "Te89": [0.95, 9.61, 8.22], "Te90": [10.24, 9.08, 6.18], "Te91": [9.97, 3.03, 10.57], "Te92": [8.11, 7.79, 3.01], "Te93": [1.52, 7.6, 5.39], "Te94": [4.64, 8.84, 9.03], "Te95": [2.21, 5.72, 8.46], "Te96": [10.58, 1.75, 7.35], "Te97": [4.0, 10.87, 3.25], "Te98": [8.34, 7.42, 8.74], "Te99": [8.26, 10.7, 9.38], "Te102": [5.31, 5.11, 3.01], "C103": [9.13, 5.63, 12.42]}}, {"charge": "+2", "unpaired_electrons": 0, "carriers": "on or beside the defect", "lowest_of_the_charges_tried_at_fermi_levels": "above 1.86 eV and below 2.53 eV", "formation_energy_in_r2scan_ev": -3.28, "correction_included_in_hse06_ev": 0.18, "bonds_of_the_added_C": "O at 1.23, O at 1.28, O at 1.34 Å", "other_minima": [{"uncorrected_energy_over_this_in_hse06_ev": 0.17, "unpaired_electrons": 0}], "unpaired_electrons_tried_in_either_method": [0, 2], "starts": {"HSE06": 3, "r²SCAN": 35}, "largest_force_ev_per_angstrom": 0.028, "relaxed_positions_of_atoms_that_moved_over_0.15_angstrom": {"O1": [7.44, 8.76, 1.35], "O2": [6.63, 0.66, 7.7], "O3": [-0.1, 6.53, 5.2], "O4": [11.78, 10.65, 11.63], "O5": [7.27, 11.37, 1.3], "O6": [12.03, 1.12, 8.32], "O7": [9.8, 4.19, 5.39], "O8": [5.47, 3.43, 10.0], "O9": [9.6, 1.73, 9.22], "O10": [6.6, 8.62, 3.94], "O11": [2.62, 1.71, 10.42], "O12": [8.12, 2.44, 2.08], "O13": [6.29, 6.11, 4.7], "O14": [0.57, 8.02, 7.12], "O15": [2.65, 3.05, 5.24], "O16": [6.38, 6.06, 1.84], "O17": [2.67, 3.97, 7.68], "O18": [4.63, 7.91, 12.06], "O19": [0.34, 5.47, 8.3], "O20": [8.28, 1.98, 4.74], "O21": [4.55, 10.37, 10.1], "O22": [5.1, 2.86, 6.77], "O23": [11.52, 4.95, 2.94], "O24": [10.27, 11.57, 3.73], "O25": [7.24, 9.0, 9.34], "O26": [9.41, 8.74, 7.96], "O27": [10.89, 3.57, 7.95], "O28": [7.97, 4.55, 3.79], "O29": [2.22, 6.71, 11.72], "O30": [4.28, 6.75, 3.5], "O31": [3.87, 4.94, 1.64], "O32": [4.03, 9.29, 4.25], "O33": [2.92, 2.32, 1.54], "O34": [9.16, 9.22, 3.47], "O35": [8.85, 10.4, 5.88], "O37": [1.49, 6.81, 3.36], "O38": [2.37, 6.12, 6.44], "O39": [11.24, 7.98, 10.96], "O40": [5.59, 2.95, 1.42], "O41": [11.11, 10.46, 7.15], "O42": [11.94, 9.43, 4.48], "O43": [6.27, 11.26, 5.2], "O44": [7.28, 6.97, 7.36], "O45": [2.24, 9.38, 12.31], "O46": [8.85, 6.96, 4.86], "O47": [4.86, 9.84, 1.7], "O48": [6.73, 0.61, 10.3], "O49": [9.23, 6.73, 13.02], "O51": [1.92, 10.32, 6.77], "O52": [6.72, 5.93, 9.85], "O53": [1.95, 4.42, 10.12], "O54": [2.36, 0.62, 4.46], "O55": [10.27, 4.67, -0.03], "O56": [5.14, 9.6, 7.38], "O57": [9.78, 5.95, 7.17], "O58": [1.28, 4.2, 0.66], "O59": [4.76, 5.39, 7.93], "O60": [4.83, 1.44, 11.8], "O62": [11.8, 2.82, 10.86], "O63": [12.07, 2.24, 2.02], "O64": [8.06, 4.74, -0.1], "O65": [9.27, 1.79, -0.4], "O66": [2.38, 10.45, 2.41], "O67": [9.11, 9.89, 10.98], "O68": [2.8, 8.65, 8.69], "Te69": [5.49, 11.54, 6.83], "Te70": [6.39, 6.19, 12.05], "Te71": [3.07, 7.57, 0.71], "Te72": [5.18, 7.78, 4.88], "Te73": [12.13, 11.12, 3.64], "Te74": [8.4, 11.14, 4.18], "Te75": [7.25, 2.17, 0.48], "Te76": [11.57, 6.81, 3.04], "Te77": [4.01, 3.39, 0.44], "Te78": [0.46, 5.87, 11.9], "Te79": [1.34, 2.71, 9.53], "Te80": [8.16, 5.43, 5.66], "Te82": [9.26, 3.18, 3.63], "Te83": [11.32, 5.01, 6.69], "Te84": [6.22, 4.52, 8.67], "Te85": [4.78, 1.35, 9.96], "Te86": [1.26, 3.33, 2.37], "Te87": [3.89, 4.16, 6.16], "Te88": [10.52, 9.26, 12.07], "Te89": [0.95, 9.6, 8.2], "Te90": [10.21, 9.05, 6.24], "Te91": [9.9, 3.08, 10.57], "Te92": [8.08, 7.79, 2.98], "Te93": [1.51, 7.56, 5.35], "Te94": [4.62, 8.83, 9.04], "Te95": [2.21, 5.7, 8.46], "Te97": [4.01, 10.88, 3.24], "Te98": [8.3, 7.39, 8.8], "Te99": [8.23, 10.71, 9.36], "Te102": [5.31, 5.13, 3.05], "C103": [9.23, 5.59, 12.55]}}, {"charge": "+1", "unpaired_electrons": 1, "carriers": "some trapped elsewhere in the film", "formation_energy_in_r2scan_ev": -1.09, "correction_included_in_hse06_ev": 0.11, "bonds_of_the_added_C": "O at 1.23, O at 1.28, O at 1.34 Å", "atoms_with_most_spin": [{"atom": "Te101", "spin": 0.47, "from_the_added_atom_angstrom": 8.4, "bonds": "O at 1.86, O at 2.06, O at 2.10 Å"}], "unpaired_electrons_tried_in_either_method": [1], "starts": {"HSE06": 3, "r²SCAN": 35}, "largest_force_ev_per_angstrom": 0.027, "relaxed_positions_of_atoms_that_moved_over_0.15_angstrom": {"O1": [7.43, 8.76, 1.41], "O2": [6.9, 0.77, 7.76], "O3": [-0.09, 6.51, 5.15], "O4": [11.74, 10.55, 11.62], "O5": [7.15, 11.38, 1.35], "O6": [11.86, 1.12, 8.41], "O7": [9.74, 4.29, 5.36], "O8": [5.6, 3.24, 10.11], "O9": [9.09, 1.68, 9.56], "O10": [6.56, 8.74, 4.03], "O11": [2.13, 1.1, 10.13], "O12": [7.82, 2.45, 2.29], "O13": [6.23, 6.24, 4.73], "O14": [0.82, 7.88, 7.14], "O15": [3.09, 2.97, 5.14], "O16": [6.3, 6.12, 1.9], "O17": [2.73, 3.78, 7.61], "O18": [4.6, 7.84, 12.04], "O19": [0.35, 5.16, 8.41], "O20": [8.37, 2.0, 4.82], "O21": [4.72, 10.22, 10.07], "O22": [5.3, 2.85, 6.87], "O23": [11.37, 4.99, 2.9], "O24": [10.13, 11.65, 3.42], "O25": [7.31, 9.02, 9.38], "O26": [9.51, 8.77, 7.93], "O27": [10.65, 3.38, 7.85], "O28": [7.83, 4.58, 3.88], "O29": [2.13, 6.73, 11.68], "O30": [4.22, 6.87, 3.54], "O31": [3.79, 5.03, 1.68], "O32": [4.0, 9.43, 4.29], "O33": [2.78, 2.39, 1.55], "O34": [9.11, 9.24, 3.51], "O37": [1.48, 6.7, 3.28], "O38": [2.45, 5.85, 6.11], "O39": [11.02, 7.93, 11.03], "O40": [5.42, 2.93, 1.49], "O41": [11.34, 10.39, 7.13], "O42": [11.74, 9.58, 4.51], "O43": [6.3, 11.45, 5.32], "O44": [7.3, 7.01, 7.43], "O45": [2.26, 9.39, 12.23], "O46": [8.82, 7.01, 4.95], "O48": [6.68, 0.6, 10.36], "O49": [9.18, 6.78, 13.21], "O50": [-0.4, 1.51, 5.6], "O51": [2.21, 10.32, 6.83], "O52": [6.79, 5.79, 10.0], "O53": [2.11, 4.13, 10.2], "O54": [2.21, 0.67, 4.26], "O55": [10.27, 4.82, 0.02], "O56": [5.35, 9.61, 7.35], "O57": [9.77, 5.9, 7.25], "O58": [1.19, 4.27, 0.69], "O59": [4.8, 5.22, 8.15], "O60": [4.61, 1.27, 11.8], "O62": [11.55, 2.59, 10.82], "O63": [11.92, 2.31, 1.97], "O64": [8.07, 4.77, 0.08], "O65": [9.17, 1.91, -0.06], "O67": [9.02, 10.01, 11.21], "O68": [3.06, 8.46, 8.58], "Te69": [5.64, 11.7, 7.0], "Te70": [6.36, 6.18, 12.09], "Te71": [3.02, 7.56, 0.66], "Te72": [5.11, 7.91, 4.93], "Te73": [11.99, 11.22, 3.6], "Te74": [8.39, 11.19, 4.2], "Te75": [7.13, 2.2, 0.6], "Te76": [11.51, 6.84, 3.05], "Te77": [3.9, 3.49, 0.51], "Te78": [0.34, 5.89, 11.89], "Te79": [0.96, 2.25, 9.36], "Te80": [8.13, 5.5, 5.77], "Te82": [9.16, 3.26, 3.65], "Te83": [11.25, 4.85, 6.78], "Te84": [6.32, 4.39, 8.82], "Te85": [4.82, 1.21, 9.99], "Te86": [1.13, 3.36, 2.38], "Te87": [4.06, 4.18, 6.24], "Te88": [10.44, 9.26, 12.19], "Te89": [1.35, 9.38, 8.18], "Te90": [10.37, 9.07, 6.16], "Te91": [9.67, 3.03, 10.72], "Te92": [8.0, 7.82, 3.08], "Te93": [1.64, 7.31, 5.28], "Te94": [4.93, 8.73, 8.95], "Te95": [2.23, 5.28, 8.75], "Te96": [10.47, 1.47, 7.1], "Te97": [3.98, 10.93, 3.15], "Te98": [8.41, 7.5, 8.8], "Te99": [8.38, 10.86, 9.47], "Te101": [2.24, 1.31, 6.01], "Te102": [5.24, 5.24, 3.14], "C103": [9.21, 5.67, 12.69]}}, {"charge": "0", "unpaired_electrons": 0, "carriers": "on or beside the defect", "formation_energy_in_r2scan_ev": 0.55, "bonds_of_the_added_C": "O at 1.23, O at 1.25, Te at 2.19 Å", "other_minima": [{"uncorrected_energy_over_this_in_hse06_ev": -0.38, "unpaired_electrons": 0, "carriers": "some trapped elsewhere in the film"}], "unpaired_electrons_tried_in_either_method": [0, 2], "starts": {"HSE06": 2, "r²SCAN": 39}, "largest_force_ev_per_angstrom": 0.041, "relaxed_positions_of_atoms_that_moved_over_0.15_angstrom": {"O1": [7.6, 8.91, 1.25], "O2": [7.04, 0.55, 6.3], "O3": [0.59, 6.58, 5.45], "O5": [7.09, 11.48, 1.56], "O6": [11.56, 1.48, 8.97], "O8": [4.61, 3.59, 9.98], "O9": [8.84, 1.8, 8.78], "O10": [6.61, 7.13, 2.9], "O11": [1.85, 1.73, 10.77], "O12": [8.29, 2.55, 2.05], "O13": [6.07, 5.64, 5.29], "O14": [1.98, 7.96, 7.71], "O15": [2.66, 2.88, 5.38], "O16": [5.19, 5.69, 0.61], "O17": [2.41, 4.2, 7.6], "O18": [4.59, 8.32, 11.75], "O19": [0.33, 5.58, 8.45], "O21": [5.42, 10.49, 9.93], "O22": [5.0, 2.88, 6.93], "O23": [12.46, 4.98, 3.46], "O24": [9.67, 10.66, 3.17], "O25": [7.43, 8.09, 10.08], "O26": [8.56, 8.6, 7.5], "O27": [10.36, 3.75, 7.8], "O28": [7.85, 4.2, 3.98], "O30": [4.37, 6.23, 3.27], "O31": [3.74, 4.09, 2.1], "O32": [3.69, 9.11, 4.29], "O33": [2.87, 1.76, 1.38], "O34": [7.6, 9.37, 4.16], "O35": [9.59, 10.52, 5.84], "O36": [12.55, 7.03, 1.42], "O37": [1.86, 7.3, 3.48], "O38": [3.53, 6.9, 5.67], "O39": [9.87, 10.4, 10.0], "O40": [5.68, 3.01, 1.05], "O41": [11.19, 9.05, 7.63], "O42": [11.69, 9.2, 4.28], "O43": [4.96, 11.54, 5.21], "O44": [7.38, 6.21, 8.12], "O45": [2.19, 9.44, 12.26], "O47": [4.88, 9.73, 1.89], "O48": [6.38, 1.76, 9.42], "O49": [10.66, 5.46, 13.45], "O50": [0.26, 2.12, 6.3], "O51": [1.05, 10.56, 6.97], "O52": [5.27, 6.21, 10.18], "O53": [1.86, 4.55, 10.4], "O54": [1.82, 0.48, 4.49], "O55": [8.51, 5.78, 0.97], "O56": [5.26, 9.57, 7.28], "O57": [10.03, 6.34, 7.04], "O58": [1.46, 4.03, 0.85], "O59": [4.63, 5.39, 7.85], "O61": [11.71, 10.3, 1.68], "O62": [11.39, 3.61, 11.18], "O63": [11.89, 2.37, 2.26], "O64": [7.37, 4.98, -1.35], "O65": [9.47, 0.99, 0.2], "O66": [2.11, 10.24, 2.47], "O67": [8.02, 11.25, 11.34], "O68": [2.97, 10.16, 8.89], "Te69": [5.57, 11.58, 6.92], "Te70": [6.46, 6.79, 11.57], "Te72": [5.25, 7.24, 4.61], "Te73": [11.55, 10.87, 3.51], "Te74": [8.36, 11.23, 4.55], "Te75": [7.72, 1.89, 0.4], "Te76": [12.05, 6.82, 3.39], "Te77": [3.9, 2.93, 0.33], "Te78": [0.71, 5.72, 12.3], "Te79": [0.72, 2.79, 9.82], "Te80": [8.06, 5.27, 5.6], "Te82": [9.53, 3.42, 3.44], "Te83": [11.39, 5.1, 6.73], "Te84": [5.93, 4.75, 9.05], "Te85": [4.52, 1.63, 9.76], "Te86": [1.48, 3.05, 2.6], "Te87": [3.87, 4.18, 6.26], "Te88": [10.02, 10.5, 11.9], "Te89": [1.08, 9.42, 8.45], "Te90": [10.05, 8.63, 6.25], "Te91": [9.43, 4.42, 10.96], "Te92": [8.21, 8.04, 2.94], "Te93": [2.02, 8.01, 5.31], "Te94": [4.55, 9.14, 8.99], "Te96": [10.45, 1.84, 7.52], "Te97": [3.67, 10.78, 3.46], "Te98": [8.66, 7.27, 8.91], "Te99": [8.11, 11.29, 9.43], "Te100": [6.2, 10.05, 0.61], "Te102": [5.44, 4.84, 2.28], "C103": [9.55, 5.49, 12.87]}}, {"charge": "−1", "unpaired_electrons": 1, "carriers": "some trapped elsewhere in the film", "formation_energy_in_r2scan_ev": 3.02, "correction_included_in_hse06_ev": 0.25, "bonds_of_the_added_C": "O at 1.24, O at 1.29, O at 1.31 Å", "shortest_new_or_shortened_unbridged_contacts_between_the_films_cations": ["Te69–Te101 at 3.09 Å", "Te87–Te102 at 3.18 Å"], "atoms_with_most_spin": [{"atom": "Te87", "spin": 0.3, "from_the_added_atom_angstrom": 7.6, "bonds": "O at 1.87, O at 1.99, O at 2.09, O at 2.19, Te at 3.18 Å"}, {"atom": "Te102", "spin": 0.22, "from_the_added_atom_angstrom": 4.8, "bonds": "O at 1.97, O at 1.99, O at 2.04, O at 2.13, Te at 3.18 Å"}], "trapped_pairs": [{"what": "a pair of electrons", "mainly_on": [{"atom": "Te70", "share": 0.56, "from_the_added_atom_angstrom": 3.0, "bonds": "O at 2.01, O at 2.17, O at 2.28, O at 2.45 Å"}]}, {"what": "a pair of electrons", "mainly_on": [{"atom": "Te101", "share": 0.36, "from_the_added_atom_angstrom": 8.5, "bonds": "O at 1.90, O at 2.10, O at 2.15, Te at 3.09 Å"}, {"atom": "Te69", "share": 0.12, "from_the_added_atom_angstrom": 8.7, "bonds": "O at 1.84, O at 1.98, O at 2.00, O at 2.32, Te at 3.09 Å"}]}], "other_minima": [{"uncorrected_energy_over_this_in_hse06_ev": 0.25, "unpaired_electrons": 1}, {"uncorrected_energy_over_this_in_hse06_ev": 0.57, "unpaired_electrons": 1}], "unpaired_electrons_tried_in_either_method": [1, 3], "starts": {"HSE06": 3, "r²SCAN": 35}, "largest_force_ev_per_angstrom": 0.04, "relaxed_positions_of_atoms_that_moved_over_0.15_angstrom": {"O1": [7.53, 8.93, 1.51], "O2": [7.2, 0.84, 7.59], "O3": [-0.08, 6.53, 5.11], "O4": [11.74, 10.57, 11.64], "O5": [7.24, 11.47, 1.2], "O6": [11.9, 1.04, 8.37], "O7": [9.72, 4.23, 5.37], "O8": [5.45, 3.08, 10.36], "O9": [8.95, 1.84, 9.54], "O10": [6.56, 8.8, 4.09], "O11": [2.16, 1.05, 10.08], "O12": [7.8, 2.5, 2.26], "O13": [6.22, 6.3, 4.71], "O14": [0.86, 7.82, 7.07], "O15": [2.91, 3.13, 5.15], "O16": [6.18, 6.42, 1.89], "O17": [3.06, 3.85, 7.76], "O18": [4.59, 7.81, 12.12], "O19": [0.39, 5.01, 8.45], "O20": [8.3, 2.02, 4.79], "O21": [4.62, 10.1, 10.01], "O22": [5.39, 2.86, 6.38], "O23": [11.31, 5.04, 2.9], "O24": [10.1, 11.67, 3.39], "O25": [7.3, 9.1, 9.28], "O26": [9.47, 8.72, 7.84], "O27": [10.73, 3.28, 7.8], "O28": [7.84, 4.62, 3.87], "O29": [2.12, 6.73, 11.69], "O30": [4.19, 6.93, 3.57], "O31": [3.74, 5.05, 1.74], "O32": [3.99, 9.49, 4.29], "O33": [2.74, 2.45, 1.54], "O34": [9.13, 9.21, 3.64], "O35": [9.14, 10.57, 5.83], "O37": [1.46, 6.71, 3.24], "O38": [2.46, 5.78, 5.99], "O39": [11.02, 7.93, 11.08], "O40": [5.37, 2.88, 1.41], "O41": [11.35, 10.31, 7.13], "O42": [11.74, 9.64, 4.52], "O43": [6.36, 11.43, 5.32], "O44": [7.2, 6.95, 7.55], "O45": [2.25, 9.38, 12.25], "O46": [8.85, 6.97, 5.02], "O47": [4.97, 9.81, 1.79], "O48": [6.59, 0.55, 10.23], "O49": [9.22, 6.96, 13.32], "O50": [-0.57, 1.36, 5.46], "O51": [2.26, 10.26, 6.78], "O52": [7.14, 5.34, 10.15], "O53": [2.12, 3.98, 10.26], "O54": [2.2, 0.75, 4.21], "O55": [10.23, 4.99, 0.05], "O56": [5.32, 9.63, 7.27], "O57": [9.76, 5.8, 7.32], "O58": [1.12, 4.3, 0.68], "O59": [4.45, 5.53, 9.46], "O60": [4.55, 0.92, 11.83], "O62": [11.58, 2.57, 10.71], "O63": [11.89, 2.35, 1.98], "O64": [8.05, 4.91, 0.39], "O65": [9.22, 2.07, -0.11], "O66": [2.45, 10.49, 2.24], "O67": [9.02, 9.97, 11.22], "O68": [3.1, 8.33, 8.46], "Te69": [5.74, 11.89, 6.99], "Te70": [6.3, 6.3, 12.25], "Te71": [2.97, 7.54, 0.7], "Te72": [5.09, 7.98, 4.95], "Te73": [11.95, 11.32, 3.65], "Te74": [8.34, 11.23, 4.21], "Te75": [7.17, 2.32, 0.55], "Te76": [11.49, 6.88, 3.04], "Te77": [3.86, 3.58, 0.52], "Te78": [0.26, 5.94, 11.87], "Te79": [1.02, 2.21, 9.26], "Te80": [8.2, 5.44, 5.81], "Te82": [9.15, 3.29, 3.65], "Te83": [11.33, 4.84, 6.89], "Te84": [5.93, 4.42, 9.13], "Te85": [4.65, 1.06, 10.0], "Te86": [1.1, 3.41, 2.37], "Te87": [4.08, 4.3, 6.0], "Te88": [10.42, 9.3, 12.23], "Te89": [1.41, 9.31, 8.11], "Te90": [10.36, 9.06, 6.05], "Te91": [9.72, 3.12, 10.64], "Te92": [7.96, 7.87, 3.09], "Te93": [1.67, 7.28, 5.23], "Te94": [4.96, 8.68, 8.81], "Te95": [2.43, 5.24, 8.94], "Te96": [10.48, 1.36, 7.08], "Te97": [3.98, 11.0, 3.16], "Te98": [8.38, 7.54, 8.81], "Te99": [8.36, 10.95, 9.36], "Te101": [2.43, 1.28, 6.02], "Te102": [5.26, 5.29, 3.22], "C103": [9.19, 5.82, 12.83]}}, {"charge": "−2", "unpaired_electrons": 0, "carriers": "some trapped elsewhere in the film", "lowest_of_the_charges_tried_at_fermi_levels": "above 2.53 eV and below 2.74 eV", "formation_energy_in_r2scan_ev": 4.41, "correction_included_in_hse06_ev": 0.14, "bonds_of_the_added_C": "O at 1.24, O at 1.24, Te at 2.19 Å", "trapped_pairs": [{"what": "a pair of electrons", "mainly_on": [{"atom": "Te69", "share": 0.48, "from_the_added_atom_angstrom": 9.0, "bonds": "O at 2.01, O at 2.07, O at 2.31, O at 2.36 Å"}]}], "other_minima": [{"uncorrected_energy_over_this_in_hse06_ev": 0.24, "unpaired_electrons": 0}], "unpaired_electrons_tried_in_either_method": [0, 2], "starts": {"HSE06": 2, "r²SCAN": 44}, "largest_force_ev_per_angstrom": 0.04, "relaxed_positions_of_atoms_that_moved_over_0.15_angstrom": {"O1": [7.68, 8.93, 1.1], "O2": [6.75, 1.61, 5.66], "O3": [0.05, 6.6, 5.36], "O4": [11.89, 11.18, 11.54], "O5": [7.19, 11.54, 1.61], "O6": [11.65, 1.42, 8.62], "O7": [10.05, 4.66, 5.06], "O8": [4.58, 3.68, 10.03], "O9": [8.82, 1.89, 8.74], "O10": [7.11, 6.95, 2.83], "O11": [1.94, 2.04, 10.89], "O12": [8.29, 2.88, 1.8], "O13": [6.17, 5.36, 5.29], "O14": [1.92, 8.28, 8.43], "O15": [2.72, 2.84, 5.29], "O16": [5.3, 5.7, 0.67], "O17": [2.39, 4.32, 7.5], "O18": [4.64, 8.63, 12.22], "O19": [0.44, 5.94, 8.13], "O20": [9.41, 1.81, 4.22], "O21": [5.18, 10.61, 10.09], "O22": [4.82, 2.9, 7.18], "O23": [12.38, 4.94, 3.39], "O24": [9.61, 10.21, 2.79], "O25": [7.84, 7.82, 10.26], "O26": [8.55, 8.56, 7.68], "O27": [10.48, 3.82, 7.8], "O28": [7.93, 4.14, 3.99], "O29": [2.66, 6.69, 11.89], "O30": [4.74, 6.37, 3.37], "O31": [3.75, 4.18, 2.15], "O32": [3.42, 8.96, 4.73], "O33": [2.97, 1.82, 1.43], "O34": [7.75, 9.05, 4.07], "O35": [9.16, 10.61, 6.01], "O36": [12.91, 6.93, 1.46], "O37": [1.82, 7.17, 3.75], "O38": [2.66, 6.67, 6.39], "O39": [9.92, 10.55, 9.95], "O41": [11.17, 9.15, 7.38], "O42": [11.7, 9.34, 4.3], "O43": [6.37, 10.25, 5.65], "O44": [7.61, 6.05, 8.2], "O46": [8.15, 6.77, 5.18], "O47": [5.28, 9.73, 2.39], "O48": [6.39, 1.82, 9.59], "O49": [10.66, 5.59, 13.39], "O50": [0.17, 2.07, 6.03], "O51": [1.23, 10.49, 6.96], "O52": [5.38, 6.32, 10.14], "O53": [1.79, 4.78, 10.5], "O54": [1.8, 0.47, 4.5], "O55": [8.7, 6.29, 0.61], "O56": [4.43, 9.73, 7.52], "O57": [9.97, 6.3, 6.99], "O58": [1.49, 3.98, 0.77], "O59": [4.68, 5.52, 7.77], "O61": [11.94, 10.22, 1.65], "O62": [11.41, 3.86, 11.15], "O63": [12.1, 2.14, 1.97], "O64": [7.33, 4.87, -1.19], "O65": [9.44, 1.07, 0.18], "O66": [2.52, 10.11, 2.41], "O67": [8.03, 11.19, 11.32], "O68": [2.53, 10.57, 9.43], "Te69": [5.5, 11.64, 6.81], "Te70": [6.63, 6.8, 11.55], "Te71": [3.2, 7.78, 0.87], "Te72": [6.16, 7.14, 4.53], "Te73": [11.26, 10.86, 3.34], "Te74": [7.78, 11.22, 4.77], "Te75": [7.63, 1.96, 0.32], "Te76": [12.02, 6.74, 3.19], "Te77": [3.95, 2.99, 0.28], "Te78": [0.98, 5.73, 12.1], "Te79": [0.91, 3.16, 9.91], "Te80": [8.13, 4.98, 5.77], "Te82": [9.54, 3.39, 3.31], "Te83": [11.48, 5.29, 6.51], "Te84": [5.85, 4.78, 9.05], "Te85": [4.51, 1.65, 9.73], "Te86": [1.56, 2.94, 2.46], "Te87": [3.84, 4.16, 6.23], "Te88": [10.03, 10.63, 11.84], "Te89": [0.8, 9.87, 8.67], "Te90": [9.81, 8.75, 6.23], "Te91": [9.4, 4.45, 10.95], "Te92": [8.59, 8.25, 2.64], "Te93": [1.65, 8.06, 5.44], "Te94": [4.01, 9.35, 9.26], "Te95": [2.31, 6.19, 8.27], "Te96": [10.43, 2.01, 7.35], "Te97": [3.66, 10.56, 3.79], "Te98": [8.96, 7.08, 8.89], "Te99": [8.09, 11.39, 9.39], "Te100": [6.13, 10.08, 0.81], "Te101": [1.86, 1.3, 6.23], "Te102": [5.48, 4.87, 2.34], "C103": [9.64, 5.72, 12.71]}}, {"charge": "−3", "unpaired_electrons": 1, "carriers": "some trapped elsewhere in the film", "formation_energy_in_r2scan_ev": 6.83, "correction_included_in_hse06_ev": 0.28, "bonds_of_the_added_C": "O at 1.21, O at 1.27, Te at 2.17 Å", "atoms_with_most_spin": [{"atom": "Te88", "spin": 0.64, "from_the_added_atom_angstrom": 3.4, "bonds": "O at 1.96 Å"}, {"atom": "Te70", "spin": 0.1, "from_the_added_atom_angstrom": 2.2, "bonds": "O at 2.00, C at 2.17, O at 2.40, Te at 3.20 Å"}], "unpaired_electrons_tried_in_either_method": [1], "starts": {"HSE06": 2, "r²SCAN": 45}, "largest_force_ev_per_angstrom": 0.026, "relaxed_positions_of_atoms_that_moved_over_0.15_angstrom": {"O1": [7.65, 8.73, 1.17], "O2": [6.94, 0.45, 7.03], "O3": [0.49, 6.58, 5.34], "O4": [11.66, 11.47, 11.63], "O5": [7.39, 11.38, 1.33], "O6": [11.65, 1.24, 8.66], "O7": [9.84, 4.74, 5.05], "O8": [5.29, 3.54, 10.43], "O9": [8.98, 1.55, 8.28], "O10": [6.42, 7.38, 3.09], "O11": [2.51, 1.47, 10.52], "O14": [1.52, 7.84, 7.46], "O15": [2.97, 2.56, 5.16], "O16": [4.85, 6.57, 0.74], "O17": [2.67, 4.39, 7.13], "O18": [4.31, 8.91, 11.44], "O19": [0.56, 5.05, 8.42], "O20": [9.46, 2.06, 4.55], "O21": [5.41, 10.59, 9.73], "O22": [5.15, 3.1, 6.85], "O23": [12.11, 4.99, 3.3], "O24": [9.62, 10.8, 3.18], "O25": [6.78, 8.44, 9.8], "O26": [8.42, 8.51, 7.62], "O27": [10.49, 3.55, 7.61], "O29": [2.41, 6.85, 11.57], "O31": [3.79, 4.41, 1.98], "O33": [2.98, 1.81, 1.66], "O34": [7.44, 9.55, 4.02], "O35": [9.4, 10.41, 5.86], "O36": [12.55, 6.86, 1.24], "O37": [1.8, 7.21, 3.38], "O39": [11.51, 7.48, 11.09], "O40": [5.61, 2.76, 1.39], "O41": [10.92, 9.41, 7.87], "O42": [11.64, 9.27, 4.24], "O43": [5.44, 11.21, 5.24], "O44": [6.97, 6.32, 7.93], "O45": [1.72, 9.51, 12.11], "O46": [8.31, 6.99, 4.94], "O47": [5.08, 9.82, 1.65], "O48": [6.69, 1.59, 9.57], "O49": [10.67, 5.35, 12.71], "O50": [0.5, 2.05, 6.06], "O51": [1.11, 10.43, 6.84], "O52": [7.0, 5.65, 10.35], "O54": [1.99, 0.23, 4.36], "O55": [8.54, 6.13, 2.06], "O56": [5.31, 9.37, 7.39], "O57": [10.14, 6.31, 7.29], "O58": [1.5, 3.9, 0.87], "O59": [4.56, 5.57, 8.74], "O60": [4.92, 1.27, 11.74], "O62": [12.08, 3.13, 10.96], "O63": [11.91, 2.27, 2.25], "O64": [9.8, 4.6, -1.64], "O65": [9.5, 2.0, 0.3], "O66": [2.44, 10.16, 2.22], "O67": [9.07, 11.45, 10.96], "O68": [3.0, 9.86, 8.75], "Te70": [7.86, 5.94, 12.57], "Te71": [3.17, 7.94, 0.38], "Te73": [11.5, 10.98, 3.6], "Te74": [8.28, 11.16, 4.52], "Te77": [3.91, 3.01, 0.6], "Te79": [1.33, 2.54, 9.56], "Te83": [11.43, 5.08, 6.78], "Te84": [6.16, 4.61, 9.01], "Te86": [1.36, 3.12, 2.59], "Te87": [4.01, 4.01, 5.76], "Te88": [10.07, 8.56, 11.87], "Te89": [1.09, 9.39, 8.43], "Te90": [9.95, 8.57, 6.53], "Te91": [10.13, 1.83, 10.9], "Te94": [4.69, 8.92, 9.26], "Te95": [2.51, 5.53, 8.67], "Te96": [10.65, 1.69, 7.15], "Te98": [8.04, 7.25, 9.17], "Te99": [8.17, 11.22, 9.18], "Te101": [2.03, 1.0, 6.06], "Te102": [5.33, 5.57, 2.21], "C103": [9.77, 5.2, 11.84]}}, {"charge": "−4", "unpaired_electrons": 0, "carriers": "some trapped elsewhere in the film", "lowest_of_the_charges_tried_at_fermi_levels": "above 2.74 eV", "formation_energy_in_r2scan_ev": 9.13, "correction_included_in_hse06_ev": 0.44, "bonds_of_the_added_C": "O at 1.20, O at 1.26, Te at 2.20 Å", "shortest_new_or_shortened_unbridged_contacts_between_the_films_cations": ["Te70–Te88 at 2.84 Å"], "trapped_pairs": [{"what": "a pair of electrons", "mainly_on": [{"atom": "Te88", "share": 0.55, "from_the_added_atom_angstrom": 3.3, "bonds": "O at 1.94, Te at 2.84 Å"}]}, {"what": "a pair of electrons", "mainly_on": [{"atom": "Te75", "share": 0.46, "from_the_added_atom_angstrom": 3.4, "bonds": "O at 1.90, O at 2.13, O at 2.14 Å"}]}], "other_minima": [{"uncorrected_energy_over_this_in_hse06_ev": 0.35, "unpaired_electrons": 0}], "unpaired_electrons_tried_in_either_method": [0], "starts": {"HSE06": 2, "r²SCAN": 27}, "largest_force_ev_per_angstrom": 0.037, "relaxed_positions_of_atoms_that_moved_over_0.15_angstrom": {"O1": [7.67, 8.86, 1.32], "O2": [6.83, 0.73, 7.28], "O3": [0.47, 6.56, 5.33], "O4": [11.8, 11.39, 11.54], "O5": [6.85, 11.23, 2.59], "O8": [5.32, 3.67, 10.36], "O9": [8.96, 1.57, 8.37], "O10": [6.43, 7.43, 3.14], "O11": [2.54, 1.45, 10.17], "O13": [5.94, 5.62, 5.34], "O14": [1.38, 7.85, 7.42], "O15": [2.93, 2.57, 5.23], "O16": [4.83, 6.39, 0.72], "O17": [2.54, 4.47, 7.14], "O18": [4.3, 8.72, 11.36], "O19": [0.47, 5.15, 8.5], "O21": [5.27, 10.67, 9.8], "O22": [5.04, 3.2, 6.91], "O23": [12.21, 4.92, 3.38], "O25": [6.74, 8.57, 9.71], "O26": [8.3, 8.75, 7.5], "O27": [10.45, 3.54, 7.68], "O29": [2.33, 6.78, 11.64], "O31": [3.8, 4.3, 2.13], "O33": [3.06, 1.84, 1.54], "O34": [7.6, 9.37, 4.35], "O35": [9.4, 10.62, 5.8], "O36": [12.37, 6.82, 1.28], "O37": [1.75, 7.2, 3.37], "O39": [11.31, 7.38, 11.16], "O40": [5.73, 3.09, 1.16], "O41": [10.8, 9.6, 7.9], "O42": [11.53, 9.25, 4.2], "O43": [5.74, 11.25, 5.2], "O44": [6.89, 6.5, 7.74], "O45": [1.79, 9.44, 12.16], "O46": [8.33, 6.89, 4.92], "O47": [4.88, 9.78, 1.59], "O48": [6.75, 1.55, 9.94], "O49": [10.61, 5.12, 12.73], "O50": [0.38, 2.05, 6.01], "O51": [1.03, 10.42, 6.79], "O52": [6.98, 5.86, 10.2], "O54": [2.0, 0.25, 4.44], "O55": [8.5, 6.11, 2.04], "O56": [5.35, 9.48, 7.38], "O58": [1.49, 3.96, 0.89], "O62": [12.16, 3.06, 10.94], "O63": [12.04, 2.2, 2.19], "O64": [9.7, 4.48, -1.63], "O65": [9.72, 1.96, 0.27], "O66": [2.34, 10.15, 2.32], "O67": [9.24, 11.33, 10.97], "O68": [2.94, 9.85, 8.64], "Te69": [5.43, 11.35, 6.99], "Te70": [8.04, 6.35, 12.5], "Te71": [3.22, 7.86, 0.38], "Te73": [11.37, 10.96, 3.52], "Te75": [7.65, 2.46, 0.5], "Te76": [11.93, 6.77, 3.24], "Te77": [3.98, 3.06, 0.46], "Te79": [1.3, 2.6, 9.42], "Te80": [7.94, 5.22, 5.71], "Te86": [1.46, 3.07, 2.56], "Te87": [3.9, 4.07, 5.8], "Te88": [9.87, 8.44, 11.92], "Te89": [1.04, 9.42, 8.42], "Te90": [9.86, 8.9, 6.45], "Te91": [10.26, 1.77, 10.86], "Te92": [8.26, 7.9, 3.13], "Te94": [4.69, 8.97, 9.24], "Te95": [2.4, 5.6, 8.68], "Te96": [10.57, 1.69, 7.15], "Te98": [7.98, 7.39, 8.96], "Te99": [8.16, 11.25, 9.31], "Te100": [6.57, 10.36, 0.96], "Te101": [1.93, 1.02, 6.12], "Te102": [5.3, 5.45, 2.24], "C103": [9.74, 5.13, 11.83]}}]}